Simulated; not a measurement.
{"material": "amorphous Si₀.₉Ho₀.₁O₁.₉₅ on GaN", "family": "amorphous insulators on GaN and silicon carbide", "design": {"channel": "GaN", "host": "Si", "guest": "Ho", "share": 0.1, "nitrogen": 0}, "what": "one periodic stack of amorphous Si₀.₉Ho₀.₁O₁.₉₅ and GaN(0001), with two interfaces", "formula": "Ga120Ho4H18N120O87Si36", "method": "Quenched from the melt with the learned potential PET-MAD, and partly relaxed in r²SCAN (our DFT code) with the channel's inner planes held. The barriers use this stack's line-up, HSE06 edges for the channel, and dielectric-dependent PBE0 edges for the vibrating glass. The channel is two mirrored halves, whose backs are capped with hydrogen and face each other across a gap.", "check_against_measurements": {"summary": "Barriers for holes were compared with 18 photoemission values from three groups, mostly of simple oxides on GaN. A change of insulator within one group's values was 0.63 eV off, against 1.03 eV for predicting no change, but among the metal oxides alone it was hardly better than predicting no change. Barriers for electrons failed the same check (1.6 eV off, no better than no change), and oxynitrides, the interface's own dipole and the other properties are unchecked.", "properties": {"barrier for holes": {"bar": "missed, with an error in a change of 0.63 eV, where 0.5 was allowed and predicting no change gives 1.03", "least_change_taken_as_resolved": "0.65 eV"}}, "failed": {"barrier for electrons": "an error in a change of 1.63 eV, against a bar of 0.50 and 1.60 for predicting no change"}}, "known_limit": "Against 12 measured cases on GaN and SiC, ten of this method's conduction edges were within about 0.8 eV, as often high as low. MgO's was about 3 eV too low, and that of an oxide of Al and Ti 1.5 eV too high. So a change in the barrier for electrons between insulators was no better than predicting none. Where our DFT code holds a lanthanide's 4f shell in the core, it uses pslibrary's PAW files with an added f projector. That projector was set by agreement with VASP, so a repeat in VASP isn't wholly independent.", "caveats": ["The learned potential treated Ho as Y. DFT has Ho with its 4f shell in the core, so the edges leave out any 4f levels.", "By our own rule, a cell is partly crystallised if its cations' strongest Bragg peak is over half a perfect crystal's. Glassy ones have 0.15 to 0.4 of it, and some lie between.", "The hybrid's gaps of these glasses can miss those of real films by about 2 eV either way. Silica's is 9.9 eV against a measured 8.9 (Afanas'ev and Stesmans, 2000), and MgO's barriers on GaN are 2.3 eV for holes and 0.1 for electrons, against a measured 1.2 and 2.8 (Supardan and colleagues, 2019)."], "against_photoemission": "This very pair wasn't compared. In the check's SiO₂ on GaN, the barrier for holes is within 0.1 eV of the median of 2 series of measurements (whose values span 1.2 eV). This design may miss by another amount.", "quench_ps": 13.8, "partly_crystallised": false, "strongest_bragg_peak_of_the_cations": 0.166, "barriers_ev": {"electrons": 3.321, "holes": 2.225}, "r2scan_gap_at_one_k_point_ev": 2.261, "largest_force_left_ev_angstrom": 0.051, "structure_from_learned_potential": {"lattice_angstrom": [[9.567, 5.524, 0.0], [-9.567, 5.524, 0.0], [0.0, 0.0, 45.987]], "sites_fractional": [["Ga", 0.0012, 0.4999, 0.6034], ["Ga", 0.1705, 0.8332, 0.6141], ["Ga", 0.0098, 0.0044, 0.6089], ["Ga", 0.1595, 0.3339, 0.611], ["Ga", 0.3366, 0.6669, 0.6109], ["Ga", 0.3413, 0.1689, 0.6129], ["Ga", 0.5042, 0.5038, 0.6082], ["Ga", 0.6691, 0.832, 0.6094], ["Ga", 0.4989, 0.9979, 0.6101], ["Ga", 0.6668, 0.3338, 0.6109], ["Ga", 0.8389, 0.6722, 0.6129], ["Ga", 0.8307, 0.1639, 0.6063], ["N", 0.1683, 0.6669, 0.5962], ["N", 0.3327, 0.999, 0.5974], ["N", 0.1769, 0.1763, 0.5967], ["N", 0.3308, 0.4976, 0.597], ["N", 0.5009, 0.8315, 0.5956], ["N", 0.5027, 0.3356, 0.5962], ["N", 0.6753, 0.6705, 0.5955], ["N", 0.8395, 0.0004, 0.5954], ["N", 0.6651, 0.1675, 0.5956], ["N", 0.8341, 0.5023, 0.5973], ["N", 0.0063, 0.8338, 0.5972], ["N", 0.9953, 0.3317, 0.5935], ["Ga", 0.1688, 0.6691, 0.5535], ["Ga", 0.3326, 0.9998, 0.5547], ["Ga", 0.1693, 0.1687, 0.5543], ["Ga", 0.3325, 0.4996, 0.5542], ["Ga", 0.5001, 0.8331, 0.5537], ["Ga", 0.4994, 0.3327, 0.554], ["Ga", 0.6687, 0.6678, 0.5536], ["Ga", 0.8343, 0.999, 0.5532], ["Ga", 0.6655, 0.1668, 0.5534], ["Ga", 0.8315, 0.5005, 0.5537], ["Ga", 0.0012, 0.8327, 0.5546], ["Ga", 1.0, 0.3324, 0.5518], ["N", 0.0, 0.5, 0.5397], ["N", 0.1667, 0.8333, 0.5397], ["N", 0.0, 0.0, 0.5397], ["N", 0.1667, 0.3333, 0.5397], ["N", 0.3333, 0.6667, 0.5397], ["N", 0.3333, 0.1667, 0.5397], ["N", 0.5, 0.5, 0.5397], ["N", 0.6667, 0.8333, 0.5397], ["N", 0.5, 0.0, 0.5397], ["N", 0.6667, 0.3333, 0.5397], ["N", 0.8333, 0.6667, 0.5397], ["N", 0.8333, 0.1667, 0.5397], ["Ga", 0.0, 0.5, 0.4972], ["Ga", 0.1667, 0.8333, 0.4972], ["Ga", 0.0, 0.0, 0.4972], ["Ga", 0.1667, 0.3333, 0.4972], ["Ga", 0.3333, 0.6667, 0.4972], ["Ga", 0.3333, 0.1667, 0.4972], ["Ga", 0.5, 0.5, 0.4972], ["Ga", 0.6667, 0.8333, 0.4972], ["Ga", 0.5, 0.0, 0.4972], ["Ga", 0.6667, 0.3333, 0.4972], ["Ga", 0.8333, 0.6667, 0.4972], ["Ga", 0.8333, 0.1667, 0.4972], ["N", 0.1667, 0.6667, 0.4832], ["N", 0.3333, 1.0, 0.4832], ["N", 0.1667, 0.1667, 0.4832], ["N", 0.3333, 0.5, 0.4832], ["N", 0.5, 0.8333, 0.4832], ["N", 0.5, 0.3333, 0.4832], ["N", 0.6667, 0.6667, 0.4832], ["N", 0.8333, 1.0, 0.4832], ["N", 0.6667, 0.1667, 0.4832], ["N", 0.8333, 0.5, 0.4832], ["N", 0.0, 0.8333, 0.4832], ["N", 1.0, 0.3333, 0.4832], ["Ga", 0.1667, 0.6667, 0.4407], ["Ga", 0.3333, 1.0, 0.4407], ["Ga", 0.1667, 0.1667, 0.4407], ["Ga", 0.3333, 0.5, 0.4407], ["Ga", 0.5, 0.8333, 0.4407], ["Ga", 0.5, 0.3333, 0.4407], ["Ga", 0.6667, 0.6667, 0.4407], ["Ga", 0.8333, 1.0, 0.4407], ["Ga", 0.6667, 0.1667, 0.4407], ["Ga", 0.8333, 0.5, 0.4407], ["Ga", 0.0, 0.8333, 0.4407], ["Ga", 1.0, 0.3333, 0.4407], ["N", 0.0, 0.5, 0.4268], ["N", 0.1667, 0.8333, 0.4268], ["N", 0.0, 0.0, 0.4268], ["N", 0.1667, 0.3333, 0.4268], ["N", 0.3333, 0.6667, 0.4268], ["N", 0.3333, 0.1667, 0.4268], ["N", 0.5, 0.5, 0.4268], ["N", 0.6667, 0.8333, 0.4268], ["N", 0.5, 0.0, 0.4268], ["N", 0.6667, 0.3333, 0.4268], ["N", 0.8333, 0.6667, 0.4268], ["N", 0.8333, 0.1667, 0.4268], ["Ga", 0.0, 0.5, 0.3842], ["Ga", 0.1667, 0.8333, 0.3842], ["Ga", 0.0, 0.0, 0.3842], ["Ga", 0.1667, 0.3333, 0.3842], ["Ga", 0.3333, 0.6667, 0.3842], ["Ga", 0.3333, 0.1667, 0.3842], ["Ga", 0.5, 0.5, 0.3842], ["Ga", 0.6667, 0.8333, 0.3842], ["Ga", 0.5, 0.0, 0.3842], ["Ga", 0.6667, 0.3333, 0.3842], ["Ga", 0.8333, 0.6667, 0.3842], ["Ga", 0.8333, 0.1667, 0.3842], ["N", 0.1667, 0.6667, 0.3703], ["N", 0.3333, 1.0, 0.3703], ["N", 0.1667, 0.1667, 0.3703], ["N", 0.3333, 0.5, 0.3703], ["N", 0.5, 0.8333, 0.3703], ["N", 0.5, 0.3333, 0.3703], ["N", 0.6667, 0.6667, 0.3703], ["N", 0.8333, 1.0, 0.3703], ["N", 0.6667, 0.1667, 0.3703], ["N", 0.8333, 0.5, 0.3703], ["N", 0.0, 0.8333, 0.3703], ["N", 1.0, 0.3333, 0.3703], ["H", 0.3333, 1.0, 0.3481], ["H", 0.1667, 0.1667, 0.3481], ["H", 0.3333, 0.5, 0.3481], ["H", 0.5, 0.8333, 0.3481], ["H", 0.6667, 0.6667, 0.3481], ["H", 0.6667, 0.1667, 0.3481], ["H", 0.8333, 0.5, 0.3481], ["H", 0.0, 0.8333, 0.3481], ["H", 1.0, 0.3333, 0.3481], ["Ga", 0.998, 0.4945, 0.9999], ["Ga", 0.1589, 0.8246, 0.0021], ["Ga", 0.0005, 0.9952, 0.0023], ["Ga", 0.1636, 0.3314, 0.0003], ["Ga", 0.333, 0.6633, 0.0001], ["Ga", 0.3295, 0.163, 0.0063], ["Ga", 0.4972, 0.5013, 0.9983], ["Ga", 0.678, 0.8362, 0.9983], ["Ga", 0.4888, 0.9835, 0.9955], ["Ga", 0.6722, 0.3381, 0.9991], ["Ga", 0.8321, 0.6625, 0.001], ["Ga", 0.8391, 0.1645, 0.9989], ["N", 0.168, 0.6604, 0.0142], ["N", 0.3313, 0.9957, 0.013], ["N", 0.1663, 0.1671, 0.015], ["N", 0.3336, 0.4988, 0.0142], ["N", 0.5037, 0.8297, 0.0122], ["N", 0.4992, 0.3329, 0.012], ["N", 0.6631, 0.6623, 0.0131], ["N", 0.8364, 0.999, 0.0155], ["N", 0.6607, 0.1594, 0.0094], ["N", 0.836, 0.4999, 0.0156], ["N", 0.9955, 0.8273, 0.0171], ["N", 0.0002, 0.3298, 0.0151], ["Ga", 0.1664, 0.6646, 0.0565], ["Ga", 0.3335, 0.9979, 0.0567], ["Ga", 0.1649, 0.1669, 0.0574], ["Ga", 0.3337, 0.5002, 0.0563], ["Ga", 0.5013, 0.8329, 0.0554], ["Ga", 0.5019, 0.3356, 0.0564], ["Ga", 0.6666, 0.6669, 0.0558], ["Ga", 0.8334, 0.9997, 0.0568], ["Ga", 0.6661, 0.1652, 0.0546], ["Ga", 0.8348, 0.5011, 0.057], ["Ga", 0.9988, 0.8322, 0.0578], ["Ga", 0.9999, 0.3327, 0.0566], ["N", 0.0, 0.5, 0.0704], ["N", 0.1667, 0.8333, 0.0704], ["N", 0.0, 0.0, 0.0704], ["N", 0.1667, 0.3333, 0.0704], ["N", 0.3333, 0.6667, 0.0704], ["N", 0.3333, 0.1667, 0.0704], ["N", 0.5, 0.5, 0.0704], ["N", 0.6667, 0.8333, 0.0704], ["N", 0.5, 0.0, 0.0704], ["N", 0.6667, 0.3333, 0.0704], ["N", 0.8333, 0.6667, 0.0704], ["N", 0.8333, 0.1667, 0.0704], ["Ga", 0.0, 0.5, 0.113], ["Ga", 0.1667, 0.8333, 0.113], ["Ga", 0.0, 0.0, 0.113], ["Ga", 0.1667, 0.3333, 0.113], ["Ga", 0.3333, 0.6667, 0.113], ["Ga", 0.3333, 0.1667, 0.113], ["Ga", 0.5, 0.5, 0.113], ["Ga", 0.6667, 0.8333, 0.113], ["Ga", 0.5, 0.0, 0.113], ["Ga", 0.6667, 0.3333, 0.113], ["Ga", 0.8333, 0.6667, 0.113], ["Ga", 0.8333, 0.1667, 0.113], ["N", 0.1667, 0.6667, 0.1269], ["N", 0.3333, 1.0, 0.1269], ["N", 0.1667, 0.1667, 0.1269], ["N", 0.3333, 0.5, 0.1269], ["N", 0.5, 0.8333, 0.1269], ["N", 0.5, 0.3333, 0.1269], ["N", 0.6667, 0.6667, 0.1269], ["N", 0.8333, 1.0, 0.1269], ["N", 0.6667, 0.1667, 0.1269], ["N", 0.8333, 0.5, 0.1269], ["N", 0.0, 0.8333, 0.1269], ["N", 1.0, 0.3333, 0.1269], ["Ga", 0.1667, 0.6667, 0.1694], ["Ga", 0.3333, 1.0, 0.1694], ["Ga", 0.1667, 0.1667, 0.1694], ["Ga", 0.3333, 0.5, 0.1694], ["Ga", 0.5, 0.8333, 0.1694], ["Ga", 0.5, 0.3333, 0.1694], ["Ga", 0.6667, 0.6667, 0.1694], ["Ga", 0.8333, 1.0, 0.1694], ["Ga", 0.6667, 0.1667, 0.1694], ["Ga", 0.8333, 0.5, 0.1694], ["Ga", 0.0, 0.8333, 0.1694], ["Ga", 1.0, 0.3333, 0.1694], ["N", 0.0, 0.5, 0.1833], ["N", 0.1667, 0.8333, 0.1833], ["N", 0.0, 0.0, 0.1833], ["N", 0.1667, 0.3333, 0.1833], ["N", 0.3333, 0.6667, 0.1833], ["N", 0.3333, 0.1667, 0.1833], ["N", 0.5, 0.5, 0.1833], ["N", 0.6667, 0.8333, 0.1833], ["N", 0.5, 0.0, 0.1833], ["N", 0.6667, 0.3333, 0.1833], ["N", 0.8333, 0.6667, 0.1833], ["N", 0.8333, 0.1667, 0.1833], ["Ga", 0.0, 0.5, 0.2259], ["Ga", 0.1667, 0.8333, 0.2259], ["Ga", 0.0, 0.0, 0.2259], ["Ga", 0.1667, 0.3333, 0.2259], ["Ga", 0.3333, 0.6667, 0.2259], ["Ga", 0.3333, 0.1667, 0.2259], ["Ga", 0.5, 0.5, 0.2259], ["Ga", 0.6667, 0.8333, 0.2259], ["Ga", 0.5, 0.0, 0.2259], ["Ga", 0.6667, 0.3333, 0.2259], ["Ga", 0.8333, 0.6667, 0.2259], ["Ga", 0.8333, 0.1667, 0.2259], ["N", 0.1667, 0.6667, 0.2398], ["N", 0.3333, 1.0, 0.2398], ["N", 0.1667, 0.1667, 0.2398], ["N", 0.3333, 0.5, 0.2398], ["N", 0.5, 0.8333, 0.2398], ["N", 0.5, 0.3333, 0.2398], ["N", 0.6667, 0.6667, 0.2398], ["N", 0.8333, 1.0, 0.2398], ["N", 0.6667, 0.1667, 0.2398], ["N", 0.8333, 0.5, 0.2398], ["N", 0.0, 0.8333, 0.2398], ["N", 1.0, 0.3333, 0.2398], ["H", 0.3333, 1.0, 0.262], ["H", 0.1667, 0.1667, 0.262], ["H", 0.3333, 0.5, 0.262], ["H", 0.5, 0.8333, 0.262], ["H", 0.6667, 0.6667, 0.262], ["H", 0.6667, 0.1667, 0.262], ["H", 0.8333, 0.5, 0.262], ["H", 0.0, 0.8333, 0.262], ["H", 1.0, 0.3333, 0.262], ["O", 0.2867, 0.7345, 0.7027], ["O", 0.5177, 0.8062, 0.7301], ["O", 0.4, 0.8962, 0.9602], ["O", 0.7005, 0.6548, 0.6943], ["O", 0.4974, 0.9797, 0.8212], ["O", 0.3048, 0.4693, 0.9106], ["Si", 0.3458, 0.116, 0.8787], ["O", 0.6479, 0.6391, 0.8173], ["O", 0.7409, 0.2681, 0.9237], ["Si", 0.6363, 0.9674, 0.7281], ["Si", 0.188, 0.3999, 0.8839], ["O", 0.4156, 0.5312, 0.6971], ["Si", 0.0418, 0.6859, 0.9079], ["O", 0.2087, 0.9477, 0.742], ["O", 0.7773, 0.0043, 0.7452], ["O", 0.0713, 0.3279, 0.6462], ["Si", 0.3444, 0.7742, 0.9358], ["O", 0.0071, 0.8093, 0.9177], ["O", 0.5436, 0.5526, 0.6458], ["O", 0.0551, 0.9776, 0.966], ["Si", 0.9046, 0.6187, 0.7894], ["O", 0.4589, 0.7909, 0.9121], ["O", 0.9343, 0.0649, 0.7937], ["Si", 0.6114, 0.4992, 0.7976], ["O", 0.16, 0.0424, 0.6985], ["O", 0.755, 0.3243, 0.7438], ["O", 0.1992, 0.7256, 0.9179], ["O", 0.0115, 0.4827, 0.7326], ["O", 0.4619, 0.1073, 0.9001], ["Si", 0.875, 0.9699, 0.7648], ["O", 0.8373, 0.7052, 0.9613], ["O", 0.2737, 0.9568, 0.795], ["O", 0.3153, 0.6307, 0.9567], ["O", 0.5328, 0.9983, 0.649], ["O", 0.2635, 0.4893, 0.8005], ["Si", 0.3303, 0.9189, 0.8264], ["O", 0.8943, 0.3132, 0.6894], ["O", 0.9146, 0.6571, 0.8229], ["O", 0.6762, 0.7646, 0.8948], ["O", 0.0727, 0.5636, 0.6751], ["O", 0.6762, 0.8584, 0.6488], ["Si", 0.9483, 0.2351, 0.6684], ["O", 0.7283, 0.8695, 0.9601], ["Si", 0.3429, 0.3609, 0.7014], ["Si", 0.5337, 0.2604, 0.6709], ["O", 0.9839, 0.1327, 0.687], ["O", 0.2032, 0.8146, 0.6525], ["O", 0.4237, 0.2723, 0.8642], ["Si", 0.2095, 0.3532, 0.8222], ["O", 0.5638, 0.199, 0.7003], ["Si", 0.0753, 0.9295, 0.7226], ["O", 0.2413, 0.7531, 0.8283], ["Si", 0.1151, 0.1183, 0.6748], ["O", 0.7464, 0.5497, 0.7765], ["Si", 0.5893, 0.3815, 0.8575], ["Si", 0.3848, 0.5543, 0.7765], ["O", 0.2857, 0.7704, 0.7589], ["Si", 0.6115, 0.2553, 0.9039], ["Si", 0.9559, 0.474, 0.699], ["Si", 0.3215, 0.4848, 0.9454], ["O", 0.5735, 0.0557, 0.7428], ["O", 0.6678, 0.5382, 0.871], ["Si", 0.6499, 0.7666, 0.7995], ["O", 0.2367, 0.24, 0.8075], ["Ho", 0.8448, 0.7493, 0.8592], ["O", 0.9572, 0.426, 0.9629], ["Si", 0.8504, 0.6666, 0.686], ["O", 0.8844, 0.1467, 0.9621], ["Si", 0.6169, 0.8728, 0.898], ["Si", 0.9128, 0.1926, 0.8045], ["Si", 0.2002, 0.8445, 0.7684], ["Si", 0.9995, 0.824, 0.9528], ["Si", 0.8325, 0.4112, 0.9428], ["O", 0.8411, 0.5232, 0.6977], ["O", 0.4729, 0.4678, 0.7782], ["O", 0.3208, 0.6559, 0.65], ["O", 0.2059, 0.3503, 0.9618], ["O", 0.6698, 0.3428, 0.6507], ["O", 0.682, 0.0072, 0.6949], ["O", 0.6118, 0.9525, 0.8683], ["O", 0.5001, 0.7139, 0.7851], ["O", 0.7763, 0.8119, 0.7764], ["O", 0.9654, 0.7854, 0.708], ["Ho", 0.6626, 0.5797, 0.9238], ["O", 0.2057, 0.0866, 0.8958], ["O", 0.3192, 0.5661, 0.746], ["O", 0.8772, 0.6903, 0.6519], ["O", 0.0405, 0.305, 0.8246], ["O", 0.0942, 0.7623, 0.9659], ["O", 0.7709, 0.1426, 0.8233], ["O", 0.0128, 0.684, 0.8737], ["O", 0.7099, 0.0074, 0.9181], ["O", 0.5033, 0.3811, 0.689], ["O", 0.3979, 0.1691, 0.6511], ["O", 0.0841, 0.2348, 0.889], ["Si", 0.6387, 0.9949, 0.8349], ["O", 0.2848, 0.294, 0.7319], ["Si", 0.8236, 0.0134, 0.9411], ["O", 0.9405, 0.4913, 0.7873], ["Si", 0.6619, 0.9863, 0.6607], ["O", 0.6702, 0.3012, 0.87], ["O", 0.5925, 0.3846, 0.8212], ["O", 0.0714, 0.0282, 0.646], ["O", 0.7145, 0.4204, 0.9631], ["O", 0.9209, 0.2653, 0.7733], ["Si", 0.3495, 0.7169, 0.7329], ["Ho", 0.0604, 0.5693, 0.8419], ["Ho", 0.2949, 0.1787, 0.7685], ["O", 0.2464, 0.2783, 0.6739], ["O", 0.0074, 0.9876, 0.7466], ["O", 0.2752, 0.4135, 0.8538], ["O", 0.108, 0.4848, 0.8787], ["O", 0.9006, 0.5452, 0.9204], ["O", 0.9475, 0.0173, 0.921], ["O", 0.5704, 0.3664, 0.9159], ["Si", 0.5531, 0.553, 0.6795], ["O", 0.9687, 0.969, 0.8659], ["O", 0.8085, 0.1336, 0.6478], ["Si", 0.2274, 0.6997, 0.6692], ["O", 0.4962, 0.2372, 0.7558], ["Si", 0.5946, 0.2089, 0.7354], ["Si", 0.0493, 0.0735, 0.8925], ["Si", 0.9059, 0.3888, 0.7587], ["O", 0.6838, 0.8848, 0.8226], ["O", 0.3066, 0.0019, 0.8525], ["O", 0.0316, 0.7454, 0.7715], ["O", 0.4803, 0.5235, 0.9568]]}, "structure_after_r2scan": {"lattice_angstrom": [[9.567, 5.524, 0.0], [-9.567, 5.524, 0.0], [0.0, 0.0, 45.987]], "sites_fractional": [["Ga", 0.0005, 0.4999, 0.6041], ["Ga", 0.1703, 0.834, 0.614], ["Ga", 0.008, 0.0049, 0.6092], ["Ga", 0.158, 0.3346, 0.611], ["Ga", 0.3355, 0.6678, 0.6111], ["Ga", 0.3401, 0.1698, 0.6129], ["Ga", 0.5028, 0.5043, 0.6082], ["Ga", 0.6677, 0.8329, 0.6096], ["Ga", 0.4981, 0.9987, 0.6098], ["Ga", 0.6651, 0.3342, 0.6113], ["Ga", 0.838, 0.6732, 0.6128], ["Ga", 0.8297, 0.1644, 0.606], ["N", 0.1673, 0.6674, 0.5964], ["N", 0.332, 0.0002, 0.5973], ["N", 0.1755, 0.1766, 0.597], ["N", 0.3295, 0.4984, 0.5971], ["N", 0.4998, 0.8322, 0.5956], ["N", 0.5017, 0.3364, 0.5962], ["N", 0.6741, 0.6714, 0.5957], ["N", 0.8382, 0.0008, 0.5955], ["N", 0.6644, 0.1688, 0.5955], ["N", 0.8332, 0.5028, 0.5976], ["N", 0.006, 0.8353, 0.5974], ["N", 0.9943, 0.332, 0.5934], ["Ga", 0.1685, 0.669, 0.5536], ["Ga", 0.3326, 0.0, 0.5547], ["Ga", 0.1692, 0.1688, 0.5544], ["Ga", 0.3323, 0.4997, 0.5543], ["Ga", 0.5, 0.8332, 0.5537], ["Ga", 0.4994, 0.3329, 0.5541], ["Ga", 0.6687, 0.6681, 0.5537], ["Ga", 0.8341, 0.999, 0.5533], ["Ga", 0.6653, 0.167, 0.5534], ["Ga", 0.8315, 0.5005, 0.5539], ["Ga", 0.0013, 0.8331, 0.5547], ["Ga", 0.9999, 0.3326, 0.5518], ["N", 0.0, 0.5, 0.5397], ["N", 0.1667, 0.8333, 0.5397], ["N", 0.0, 0.0, 0.5397], ["N", 0.1667, 0.3333, 0.5397], ["N", 0.3333, 0.6667, 0.5397], ["N", 0.3333, 0.1667, 0.5397], ["N", 0.5, 0.5, 0.5397], ["N", 0.6667, 0.8333, 0.5397], ["N", 0.5, 0.0, 0.5397], ["N", 0.6667, 0.3333, 0.5397], ["N", 0.8333, 0.6667, 0.5397], ["N", 0.8333, 0.1667, 0.5397], ["Ga", 0.0, 0.5, 0.4972], ["Ga", 0.1667, 0.8333, 0.4972], ["Ga", 0.0, 0.0, 0.4972], ["Ga", 0.1667, 0.3333, 0.4972], ["Ga", 0.3333, 0.6667, 0.4972], ["Ga", 0.3333, 0.1667, 0.4972], ["Ga", 0.5, 0.5, 0.4972], ["Ga", 0.6667, 0.8333, 0.4972], ["Ga", 0.5, 0.0, 0.4972], ["Ga", 0.6667, 0.3333, 0.4972], ["Ga", 0.8333, 0.6667, 0.4972], ["Ga", 0.8333, 0.1667, 0.4972], ["N", 0.1667, 0.6667, 0.4832], ["N", 0.3333, 1.0, 0.4832], ["N", 0.1667, 0.1667, 0.4832], ["N", 0.3333, 0.5, 0.4832], ["N", 0.5, 0.8333, 0.4832], ["N", 0.5, 0.3333, 0.4832], ["N", 0.6667, 0.6667, 0.4832], ["N", 0.8333, 1.0, 0.4832], ["N", 0.6667, 0.1667, 0.4832], ["N", 0.8333, 0.5, 0.4832], ["N", 0.0, 0.8333, 0.4832], ["N", 1.0, 0.3333, 0.4832], ["Ga", 0.1667, 0.6667, 0.4407], ["Ga", 0.3333, 1.0, 0.4407], ["Ga", 0.1667, 0.1667, 0.4407], ["Ga", 0.3333, 0.5, 0.4407], ["Ga", 0.5, 0.8333, 0.4407], ["Ga", 0.5, 0.3333, 0.4407], ["Ga", 0.6667, 0.6667, 0.4407], ["Ga", 0.8333, 1.0, 0.4407], ["Ga", 0.6667, 0.1667, 0.4407], ["Ga", 0.8333, 0.5, 0.4407], ["Ga", 0.0, 0.8333, 0.4407], ["Ga", 1.0, 0.3333, 0.4407], ["N", 0.0, 0.5, 0.4268], ["N", 0.1667, 0.8333, 0.4268], ["N", 0.0, 0.0, 0.4268], ["N", 0.1667, 0.3333, 0.4268], ["N", 0.3333, 0.6667, 0.4268], ["N", 0.3333, 0.1667, 0.4268], ["N", 0.5, 0.5, 0.4268], ["N", 0.6667, 0.8333, 0.4268], ["N", 0.5, 0.0, 0.4268], ["N", 0.6667, 0.3333, 0.4268], ["N", 0.8333, 0.6667, 0.4268], ["N", 0.8333, 0.1667, 0.4268], ["Ga", 0.0, 0.5, 0.3842], ["Ga", 0.1667, 0.8333, 0.3842], ["Ga", 0.0, 0.0, 0.3842], ["Ga", 0.1667, 0.3333, 0.3842], ["Ga", 0.3333, 0.6667, 0.3842], ["Ga", 0.3333, 0.1667, 0.3842], ["Ga", 0.5, 0.5, 0.3842], ["Ga", 0.6667, 0.8333, 0.3842], ["Ga", 0.5, 0.0, 0.3842], ["Ga", 0.6667, 0.3333, 0.3842], ["Ga", 0.8333, 0.6667, 0.3842], ["Ga", 0.8333, 0.1667, 0.3842], ["N", 0.1667, 0.6667, 0.3703], ["N", 0.3333, 1.0, 0.3703], ["N", 0.1667, 0.1667, 0.3703], ["N", 0.3333, 0.5, 0.3703], ["N", 0.5, 0.8333, 0.3703], ["N", 0.5, 0.3333, 0.3703], ["N", 0.6667, 0.6667, 0.3703], ["N", 0.8333, 1.0, 0.3703], ["N", 0.6667, 0.1667, 0.3703], ["N", 0.8333, 0.5, 0.3703], ["N", 0.0, 0.8333, 0.3703], ["N", 1.0, 0.3333, 0.3703], ["H", 0.3333, 1.0, 0.3481], ["H", 0.1667, 0.1667, 0.3481], ["H", 0.3333, 0.5, 0.3481], ["H", 0.5, 0.8333, 0.3481], ["H", 0.6667, 0.6667, 0.3481], ["H", 0.6667, 0.1667, 0.3481], ["H", 0.8333, 0.5, 0.3481], ["H", 0.0, 0.8333, 0.3481], ["H", 1.0, 0.3333, 0.3481], ["Ga", 0.9962, 0.4942, 0.9999], ["Ga", 0.1574, 0.8248, 0.0018], ["Ga", 0.0002, 0.9963, 0.0021], ["Ga", 0.1635, 0.3324, 0.0003], ["Ga", 0.332, 0.6645, 1.0], ["Ga", 0.329, 0.1639, 0.0057], ["Ga", 0.4965, 0.5028, 0.998], ["Ga", 0.6767, 0.8375, 0.998], ["Ga", 0.4872, 0.9843, 0.9956], ["Ga", 0.6712, 0.3394, 0.9993], ["Ga", 0.8308, 0.6633, 0.0005], ["Ga", 0.8378, 0.165, 0.9988], ["N", 0.1667, 0.6609, 0.0139], ["N", 0.3299, 0.9961, 0.013], ["N", 0.166, 0.168, 0.0148], ["N", 0.3333, 0.5004, 0.0141], ["N", 0.5026, 0.8303, 0.0121], ["N", 0.4983, 0.3344, 0.0119], ["N", 0.6625, 0.6637, 0.0129], ["N", 0.8357, 0.9996, 0.0153], ["N", 0.66, 0.1607, 0.0096], ["N", 0.8356, 0.5014, 0.0156], ["N", 0.9946, 0.8281, 0.0169], ["N", 0.9994, 0.3303, 0.0149], ["Ga", 0.1662, 0.6647, 0.0563], ["Ga", 0.3334, 0.9981, 0.0566], ["Ga", 0.1649, 0.167, 0.0573], ["Ga", 0.3336, 0.5005, 0.0562], ["Ga", 0.5011, 0.8329, 0.0553], ["Ga", 0.5016, 0.3357, 0.0563], ["Ga", 0.6665, 0.667, 0.0556], ["Ga", 0.8333, 0.9998, 0.0566], ["Ga", 0.6658, 0.1652, 0.0545], ["Ga", 0.8349, 0.5015, 0.0569], ["Ga", 0.9986, 0.8322, 0.0576], ["Ga", 0.9997, 0.3328, 0.0565], ["N", 0.0, 0.5, 0.0704], ["N", 0.1667, 0.8333, 0.0704], ["N", 0.0, 0.0, 0.0704], ["N", 0.1667, 0.3333, 0.0704], ["N", 0.3333, 0.6667, 0.0704], ["N", 0.3333, 0.1667, 0.0704], ["N", 0.5, 0.5, 0.0704], ["N", 0.6667, 0.8333, 0.0704], ["N", 0.5, 0.0, 0.0704], ["N", 0.6667, 0.3333, 0.0704], ["N", 0.8333, 0.6667, 0.0704], ["N", 0.8333, 0.1667, 0.0704], ["Ga", 0.0, 0.5, 0.113], ["Ga", 0.1667, 0.8333, 0.113], ["Ga", 0.0, 0.0, 0.113], ["Ga", 0.1667, 0.3333, 0.113], ["Ga", 0.3333, 0.6667, 0.113], ["Ga", 0.3333, 0.1667, 0.113], ["Ga", 0.5, 0.5, 0.113], ["Ga", 0.6667, 0.8333, 0.113], ["Ga", 0.5, 0.0, 0.113], ["Ga", 0.6667, 0.3333, 0.113], ["Ga", 0.8333, 0.6667, 0.113], ["Ga", 0.8333, 0.1667, 0.113], ["N", 0.1667, 0.6667, 0.1269], ["N", 0.3333, 1.0, 0.1269], ["N", 0.1667, 0.1667, 0.1269], ["N", 0.3333, 0.5, 0.1269], ["N", 0.5, 0.8333, 0.1269], ["N", 0.5, 0.3333, 0.1269], ["N", 0.6667, 0.6667, 0.1269], ["N", 0.8333, 1.0, 0.1269], ["N", 0.6667, 0.1667, 0.1269], ["N", 0.8333, 0.5, 0.1269], ["N", 0.0, 0.8333, 0.1269], ["N", 1.0, 0.3333, 0.1269], ["Ga", 0.1667, 0.6667, 0.1694], ["Ga", 0.3333, 1.0, 0.1694], ["Ga", 0.1667, 0.1667, 0.1694], ["Ga", 0.3333, 0.5, 0.1694], ["Ga", 0.5, 0.8333, 0.1694], ["Ga", 0.5, 0.3333, 0.1694], ["Ga", 0.6667, 0.6667, 0.1694], ["Ga", 0.8333, 1.0, 0.1694], ["Ga", 0.6667, 0.1667, 0.1694], ["Ga", 0.8333, 0.5, 0.1694], ["Ga", 0.0, 0.8333, 0.1694], ["Ga", 1.0, 0.3333, 0.1694], ["N", 0.0, 0.5, 0.1833], ["N", 0.1667, 0.8333, 0.1833], ["N", 0.0, 0.0, 0.1833], ["N", 0.1667, 0.3333, 0.1833], ["N", 0.3333, 0.6667, 0.1833], ["N", 0.3333, 0.1667, 0.1833], ["N", 0.5, 0.5, 0.1833], ["N", 0.6667, 0.8333, 0.1833], ["N", 0.5, 0.0, 0.1833], ["N", 0.6667, 0.3333, 0.1833], ["N", 0.8333, 0.6667, 0.1833], ["N", 0.8333, 0.1667, 0.1833], ["Ga", 0.0, 0.5, 0.2259], ["Ga", 0.1667, 0.8333, 0.2259], ["Ga", 0.0, 0.0, 0.2259], ["Ga", 0.1667, 0.3333, 0.2259], ["Ga", 0.3333, 0.6667, 0.2259], ["Ga", 0.3333, 0.1667, 0.2259], ["Ga", 0.5, 0.5, 0.2259], ["Ga", 0.6667, 0.8333, 0.2259], ["Ga", 0.5, 0.0, 0.2259], ["Ga", 0.6667, 0.3333, 0.2259], ["Ga", 0.8333, 0.6667, 0.2259], ["Ga", 0.8333, 0.1667, 0.2259], ["N", 0.1667, 0.6667, 0.2398], ["N", 0.3333, 1.0, 0.2398], ["N", 0.1667, 0.1667, 0.2398], ["N", 0.3333, 0.5, 0.2398], ["N", 0.5, 0.8333, 0.2398], ["N", 0.5, 0.3333, 0.2398], ["N", 0.6667, 0.6667, 0.2398], ["N", 0.8333, 1.0, 0.2398], ["N", 0.6667, 0.1667, 0.2398], ["N", 0.8333, 0.5, 0.2398], ["N", 0.0, 0.8333, 0.2398], ["N", 1.0, 0.3333, 0.2398], ["H", 0.3333, 1.0, 0.262], ["H", 0.1667, 0.1667, 0.262], ["H", 0.3333, 0.5, 0.262], ["H", 0.5, 0.8333, 0.262], ["H", 0.6667, 0.6667, 0.262], ["H", 0.6667, 0.1667, 0.262], ["H", 0.8333, 0.5, 0.262], ["H", 0.0, 0.8333, 0.262], ["H", 1.0, 0.3333, 0.262], ["O", 0.2928, 0.7437, 0.7029], ["O", 0.5212, 0.8129, 0.7312], ["O", 0.3971, 0.8974, 0.9602], ["O", 0.696, 0.6579, 0.6942], ["O", 0.4936, 0.9884, 0.821], ["O", 0.2998, 0.4712, 0.9103], ["Si", 0.3409, 0.1221, 0.8785], ["O", 0.6502, 0.6494, 0.8182], ["O", 0.7334, 0.2705, 0.9241], ["Si", 0.6386, 0.9743, 0.7282], ["Si", 0.183, 0.4026, 0.8835], ["O", 0.4123, 0.5354, 0.6972], ["Si", 0.038, 0.686, 0.9076], ["O", 0.2074, 0.9488, 0.7412], ["O", 0.7838, 0.0118, 0.7437], ["O", 0.0682, 0.3336, 0.646], ["Si", 0.3406, 0.776, 0.9356], ["O", 0.0028, 0.8096, 0.9172], ["O", 0.5397, 0.5526, 0.6459], ["O", 0.0505, 0.9791, 0.9654], ["Si", 0.9033, 0.6245, 0.7895], ["O", 0.4537, 0.7925, 0.9117], ["O", 0.9301, 0.0721, 0.794], ["Si", 0.6117, 0.5088, 0.7984], ["O", 0.1545, 0.049, 0.6991], ["O", 0.7479, 0.3332, 0.7438], ["O", 0.1955, 0.7276, 0.9178], ["O", 0.0068, 0.4842, 0.7327], ["O", 0.4552, 0.1137, 0.9005], ["Si", 0.8748, 0.9767, 0.7651], ["O", 0.834, 0.7069, 0.9609], ["O", 0.2682, 0.9604, 0.7948], ["O", 0.3122, 0.6325, 0.9564], ["O", 0.5306, 0.0029, 0.6487], ["O", 0.2603, 0.494, 0.8006], ["Si", 0.3265, 0.9254, 0.8262], ["O", 0.8887, 0.3207, 0.6884], ["O", 0.9162, 0.6641, 0.8229], ["O", 0.6717, 0.7685, 0.8948], ["O", 0.0758, 0.5702, 0.6761], ["O", 0.6729, 0.8619, 0.6489], ["Si", 0.9446, 0.2415, 0.6683], ["O", 0.7219, 0.8696, 0.9595], ["Si", 0.339, 0.3656, 0.702], ["Si", 0.527, 0.2609, 0.6714], ["O", 0.98, 0.1418, 0.6878], ["O", 0.2025, 0.8185, 0.6527], ["O", 0.4209, 0.2789, 0.8641], ["Si", 0.2049, 0.3566, 0.8218], ["O", 0.5548, 0.1989, 0.701], ["Si", 0.0726, 0.934, 0.723], ["O", 0.2393, 0.7594, 0.8286], ["Si", 0.1091, 0.1244, 0.6754], ["O", 0.7453, 0.5588, 0.7769], ["Si", 0.5871, 0.3885, 0.8581], ["Si", 0.384, 0.5607, 0.7771], ["O", 0.2863, 0.7755, 0.7592], ["Si", 0.6054, 0.2609, 0.9044], ["Si", 0.9545, 0.4804, 0.6991], ["Si", 0.3188, 0.4871, 0.945], ["O", 0.5784, 0.0632, 0.7436], ["O", 0.6671, 0.5448, 0.872], ["Si", 0.6484, 0.7749, 0.8001], ["O", 0.2321, 0.2436, 0.8069], ["Ho", 0.8469, 0.7511, 0.8593], ["O", 0.953, 0.4276, 0.9628], ["Si", 0.8469, 0.6726, 0.686], ["O", 0.8778, 0.1466, 0.9618], ["Si", 0.6115, 0.8759, 0.8976], ["Si", 0.9069, 0.1989, 0.8047], ["Si", 0.1987, 0.8481, 0.7681], ["Si", 0.996, 0.8257, 0.9523], ["Si", 0.8279, 0.4134, 0.9429], ["O", 0.8413, 0.5313, 0.6977], ["O", 0.4731, 0.4758, 0.7791], ["O", 0.3222, 0.6619, 0.6502], ["O", 0.2043, 0.3532, 0.9618], ["O", 0.663, 0.3421, 0.6511], ["O", 0.6781, 0.0122, 0.6947], ["O", 0.6037, 0.9554, 0.8682], ["O", 0.4967, 0.7193, 0.7865], ["O", 0.7729, 0.8194, 0.7766], ["O", 0.9597, 0.7927, 0.708], ["Ho", 0.66, 0.588, 0.9234], ["O", 0.2004, 0.0921, 0.8954], ["O", 0.3208, 0.5726, 0.7463], ["O", 0.874, 0.6953, 0.6519], ["O", 0.037, 0.3121, 0.8242], ["O", 0.0916, 0.7654, 0.9655], ["O", 0.7669, 0.1512, 0.824], ["O", 0.009, 0.6838, 0.8733], ["O", 0.7045, 0.0104, 0.9178], ["O", 0.4982, 0.3833, 0.6894], ["O", 0.3907, 0.1717, 0.6516], ["O", 0.0766, 0.2378, 0.8885], ["Si", 0.6341, 0.0025, 0.835], ["O", 0.2814, 0.3, 0.7325], ["Si", 0.8177, 0.014, 0.9405], ["O", 0.9357, 0.495, 0.7874], ["Si", 0.6595, 0.9907, 0.6606], ["O", 0.6658, 0.3068, 0.8707], ["O", 0.5954, 0.3952, 0.822], ["O", 0.0613, 0.0332, 0.6469], ["O", 0.7118, 0.4238, 0.9635], ["O", 0.9103, 0.2674, 0.7732], ["Si", 0.3525, 0.7238, 0.7334], ["Ho", 0.0613, 0.5751, 0.8413], ["Ho", 0.2848, 0.1777, 0.7681], ["O", 0.2413, 0.2837, 0.6745], ["O", 0.0117, 0.9933, 0.7485], ["O", 0.2704, 0.4149, 0.8535], ["O", 0.1049, 0.4895, 0.8783], ["O", 0.8972, 0.5467, 0.9203], ["O", 0.9422, 0.0189, 0.9206], ["O", 0.5664, 0.3734, 0.9164], ["Si", 0.5487, 0.5548, 0.6796], ["O", 0.9635, 0.9707, 0.8656], ["O", 0.8065, 0.1372, 0.6476], ["Si", 0.2299, 0.7061, 0.6697], ["O", 0.4861, 0.2339, 0.7564], ["Si", 0.5884, 0.2116, 0.736], ["Si", 0.0434, 0.0766, 0.8919], ["Si", 0.8983, 0.3925, 0.7587], ["O", 0.6815, 0.8955, 0.8223], ["O", 0.3018, 0.0078, 0.8524], ["O", 0.0301, 0.7486, 0.771], ["O", 0.4784, 0.5277, 0.9563]]}, "definitions": "The barrier for holes is the channel's valence edge less the insulator's, and that for electrons is the insulator's conduction edge less the channel's. By our own rule, the glass's valence edge passes over one filled level for every 20 anions, which in oxides usually puts it 0.2 to 0.7 eV under the highest, and with nitrogen can put it further. Its conduction edge passes over up to as many empty levels that are spread over fewer than ten atoms.", "run_times": ["r²SCAN and HSE06 on the channel's crystal in our DFT code (4 atoms): 11 s on 16 vCPUs (Intel Xeon).", "melt, quench and vibrations of the glass with PET-MAD, 6 runs (115 atoms): 1,109 to 2,383 s each on 4 vCPUs (AMD EPYC, Intel Xeon).", "r²SCAN relaxation of the glass in our DFT code, 6 runs (115 atoms): 134 to 605 s each on 16 vCPUs (AMD EPYC, Intel Xeon).", "levels of the glass in our DFT code, once with HSE06 and twice with dielectric-dependent PBE0, 6 runs (115 atoms): 195 to 886 s each on 16 vCPUs (AMD EPYC, Intel Xeon).", "melt and quench of the insulator on the channel with PET-MAD, 10 runs (295 atoms): 1,285 to 1,988 s each on 16 vCPUs (AMD EPYC, Intel Xeon).", "r²SCAN relaxation of the stack in our DFT code, 10 runs (385 atoms): 460 to 963 s each on 16 vCPUs (AMD EPYC, Intel Xeon)."]}